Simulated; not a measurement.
{"formula": "TiCo", "space_group": "Pm-3m", "property": "the thermal expansion, the Grüneisen parameter, and the volume and bulk modulus when warm", "method": {"name": "quasi-harmonic phonons, starting from the crystal as relaxed in r²SCAN", "program": "The DFT code; the learned potential PET-OMat", "settings": {"functional": "PBEsol", "axes": false}, "run_in": "PBEsol", "by_quantity": ["bulk modulus: PBEsol, Reuss's bound at 300 K, on the crystal relaxed again in that", "Grüneisen parameter, linear thermal expansion: PBEsol, quasi-harmonic to first order, at 300 K, on the crystal relaxed again in that", "heat capacity: PBEsol, quasi-harmonic to first order, at constant pressure, with the electrons' part, if any, at 300 K, on the crystal relaxed again in that", "mean linear thermal expansion: PBEsol, quasi-harmonic to first order, on the crystal relaxed again in that"], "in_general": "Phonons at a few wavevectors are calculated with the crystal pulled and pushed, after relaxing it in the chosen functional. Grüneisen's relation gives the expansion, at the volume of 0 K. Further anharmonicity and magnetic disorder are left out. For 50 simple crystals at 300 K, PBEsol and r²SCAN were typically 5–10% off measurement, and one time in ten a quarter off (Adachi, 2009; Corruccini and Gniewek, 1961; others). The DFT code gives the forces and stresses. Our own scripts take the compliance and the phonons by finite differences, and sum over the modes. Learned potentials, on structures that they relaxed, usually guide the choice of wavevectors and swelling.", "caveats": ["Learned potentials only chose its wavevectors and screened its stability.", "This first-order formula was chosen here over the full quasi-harmonic one because it matched measured expansions better, and this crystal may have been among those compared."]}, "caution": "Some of these results are doubtful; see the notes after them.", "values": {"mean_linear_thermal_expansion_at_300_K_by_PBEsol_in_10⁻⁶/K": 4.5, "mean_linear_thermal_expansion_from_300_to_1000_K_by_PBEsol_in_10⁻⁶/K": 4.6, "mean_Grüneisen_parameter_at_300_K_by_PBEsol": 0.77, "thermal_pressure_coefficient_at_300_K_by_PBEsol_in_MPa/K": 2.43, "Reuss_bulk_modulus_at_300_K_by_PBEsol_in_GPa": "177.6 (and 180.7 at 0 K without vibrations)", "heat_capacity_at_constant_pressure_at_300_K_by_PBEsol_in_J/(K·mol_of_atoms)": 24.1, "volume_at_300_K_with_vibrations_by_PBEsol_in_Å³_per_atom": "12.78 (and 12.71 without them)", "mean_linear_thermal_expansion_at_300_K_in_the_full_quasi-harmonic_approximation_by_PBEsol_in_10⁻⁶/K": 4.6, "share_of_the_positive_part_of_the_expansion_at_300_K_that_modes_with_a_negative_Grüneisen_parameter_cancel_by_PBEsol_in_%": 9}, "structure": {"cell": {"a": 2.988}, "sites": [["Ti", "1a", 0, 0, 0], ["Co", "1b", 0.5, 0.5, 0.5]], "relaxed_in": "r²SCAN", "starting_structure": "a calculated one from the Materials Project"}, "notes_on_the_results": {"notes": ["Thermal expansion, quasi-harmonic to first order, in the DFT code with PBEsol, after relaxing the crystal again in that method, to 12.71 Å³ per atom. Its largest moment there is 0.77 μB, where r²SCAN gave 1.40. The phonons are frozen waves at 12 special wavevectors, in supercells of up to 12 atoms, with the crystal pulled and pushed by up to 0.8%. As a check, a set that samples the zone more coarsely (5 special wavevectors, in supercells of up to 8 atoms) gives a mean coefficient of 4.7 × 10⁻⁶/K and a mean Grüneisen parameter of 0.80. Both sets were chosen by the learned potential PET-OMat, which gives 7.2 × 10⁻⁶/K for the mean coefficient, on a structure that the potential relaxed and DFT didn't.", "At 300 K the mean linear coefficient is 4.5 × 10⁻⁶/K. The mean coefficient is 2.3 at 100 K, 4.1 at 200 K, 4.7 at 400 K, 4.7 at 500 K, 4.6 at 700 K, 4.4 at 1000 K and 4.2 at 1300 K, and averages 4.6 from 300 to 1000 K. The modes and the stiffness are kept as at 0 K, so a real crystal's coefficient usually rises further when hot.", "At 300 K the coefficient is the mean Grüneisen parameter, 0.77, times the heat capacity, 3.14 J/(K cm³), over three times the bulk modulus, 179.1 GPa by Reuss's bound, all at the volume that zero-point motion gives at 0 K. The first two multiply to the thermal pressure coefficient, by which the pressure rises at fixed volume: 2.43 MPa/K. The full quasi-harmonic approximation, which lets the crystal soften as it swells and here, as a simplification, takes each frequency as a straight line in the strain, gives 4.6 × 10⁻⁶/K, which is no surer.", "The lowest third of the modes, at 118 cm⁻¹ on average and with 80% of their kinetic energy on Co, have a Grüneisen parameter of 0.04, and add 0.1 × 10⁻⁶/K to the mean coefficient. For the middle third (172 cm⁻¹, 57% on Co) those are 0.99 and 1.9, and for the highest (261 cm⁻¹, 87% on Ti) 1.58 and 2.8. In the coarser set of wavevectors the parameters differ from these by up to 0.06, and the frequencies by up to 1%. The electrons add −0.2 × 10⁻⁶/K to the mean coefficient. Modes with a negative Grüneisen parameter cancel 9% of what the rest adds. In the coarser set that share is 10%.", "Zero-point motion changes the static crystal's volume by +0.26%, and warming to 300 K by a further +0.25%, which makes 12.78 Å³ per atom. That takes the bulk modulus from the static crystal's 180.7 GPa to 177.6. The heat capacity at 300 K is 24.0 J/(K·mol of atoms) at constant volume, and 24.1 at constant pressure. Of each, 0.8 is the electrons'.", "The calculated modes' frequencies follow, in cm⁻¹ at the volume of 0 K, with each one's Grüneisen parameter under an even pressure in brackets. At q = (1/6, 0, 0), which stands for 3.7% of the zone: 2 × 57 (0.93), 98 (0.39), 2 × 223 (1.72), 233 (1.47). At X, which stands for 1.9% of the zone: 2 × 152 (0.65), 2 × 160 (1.35), 180 (1.47), 320 (0.94). At q = (1/6, 1/6, 0), which stands for 7.4% of the zone: 65 (−2.19), 78 (0.90), 139 (1.16), 212 (0.96), 215 (1.64), 237 (1.93). At q = (1/3, 1/6, 0), which stands for 14.8% of the zone: 102 (−0.36), 117 (0.79), 154 (0.61), 191 (1.40), 214 (1.61), 277 (1.22). At q = (1/2, 1/6, 0), which stands for 7.4% of the zone: 135 (−0.31), 142 (0.52), 152 (0.58), 162 (1.41), 214 (1.87), 317 (1.18). At q = (1/2, 1/3, 0), which stands for 7.4% of the zone: 120 (−0.33), 133 (0.13), 146 (0.70), 167 (1.61), 262 (1.80), 297 (1.56). At M, which stands for 1.9% of the zone: 2 × 125 (−0.11), 140 (0.70), 170 (1.69), 2 × 287 (1.76). At q = (1/3, 1/6, 1/6), which stands for 14.8% of the zone: 106 (−0.31), 121 (−0.13), 143 (−0.37), 211 (1.51), 216 (1.82), 276 (1.39). At q = (1/3, 1/3, 1/6), which stands for 14.8% of the zone: 122 (0.11), 132 (0.26), 137 (−0.24), 203 (1.59), 264 (1.76), 267 (1.46). At q = (1/2, 1/3, 1/6), which stands for 14.8% of the zone: 128 (−0.16), 135 (0.32), 144 (0.45), 195 (1.50), 259 (1.72), 293 (1.55). At q = (1/2, 1/3, 1/3), which stands for 7.4% of the zone: 138 (0.26), 147 (0.79), 151 (0.85), 249 (1.33), 254 (1.66), 286 (1.51). At q = (1/2, 1/2, 1/3), which stands for 3.7% of the zone: 149 (0.64), 2 × 153 (0.97), 248 (1.45), 2 × 283 (1.54). Here q is in the reciprocal axes of the conventional cell.", "In DFT the crystal is stable at the wavevectors that were calculated, near the volume that zero-point motion gives it, and hasn't been tested elsewhere. The electrons are smeared by 0.25 eV, which can hide an instability that comes from states near the Fermi level. The crystal is stable throughout the zone in the learned potential PET-OMat, on a structure that the potential relaxed and DFT didn't. Left out are defects, melting and other changes of phase, and any anharmonicity beyond the modes' shift with strain. The spins keep their order at 0 K, so what its loss does to the volume, which makes Invar and other magnets shrink, is left out too. In our test the first-order coefficient in plain PBEsol was 12% too low for Ti, and 14% for Cu."], "on_the_method": {"caveats": ["The crystal is stable throughout the zone in the learned potential PET-OMat, on a structure that the potential relaxed and DFT didn't. Left out are defects, melting and other changes of phase, and any anharmonicity beyond the modes' shift with strain. The spins keep their order at 0 K, so what its loss does to the volume, which makes Invar and other magnets shrink, is left out too. In our test the first-order coefficient in plain PBEsol was 12% too low for Ti, and 14% for Cu."]}}, "run_times": {"this_calculation": ["PBEsol single point, 21 runs (spin-polarised): from 4 s (2 atoms, 500 k-points) to 82 s (8 atoms, 256 k-points) on 4 vCPUs (Intel Xeon), summing to 13 min.", "PBEsol single point, 28 runs (12 atoms, spin-polarised): from 16 s (168 k-points) to 83 s (200 k-points) on 16 vCPUs, summing to 19 min.", "PBEsol relaxation, 2 runs (2 atoms, spin-polarised, 5 steps): 8 s (3,456 k-points) and 9 s (8,788 k-points) on 4 vCPUs (Intel Xeon).", "The learned potential PET-OMat, relaxation, and quasi-harmonic phonons in supercells (2-atom unit cell): 22 s on 4 vCPUs (AMD EPYC).", "Together these used 6.0 vCPU-hours."]}}